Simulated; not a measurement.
{"material": "amorphous SiO₂/largely crystalline HfO₂ with an oxide layer of 50% Lu and 50% Mg", "family": "dipole layers between amorphous silica and largely crystalline hafnia", "design": {"dopant": "Mg", "codopant": "Lu", "share": 50}, "added_cations_1e14_per_cm2": {"Lu": 3.63, "Mg": 3.63}, "method": "Learned potentials made this structure. NEP89 quenched the two films, and PET-MAD relaxed them, and then, with every mass set to 25 u, melted the middle of the stack at 5000 K, held it at 3200 K for 4.5 ps, cooled it to 1400 K in 9 ps and then to 100 K, and relaxed it. r²SCAN at 500 eV (PAW, Γ point, dipole correction) then relaxed it for up to 12 steps, towards 0.12 eV/Å. Atoms tagged 0 stayed where the potentials put them, and those tagged 2 moved as one body. The undoped stacks' and crystalline oxides' values were calculated beforehand in the DFT code, with the same PAW files. A threshold shift is the vacuum step of a blank, which is the same stack with a layer of HfO₂, less this stack's.", "check_against_measurements": "This method missed its check: for six elements, differences between mean shifts were 0.32 V off, where 0.25 was allowed and predicting no change gives 0.44. That supports a large change's direction, and not its size. The other quantities are unchecked. No measured shift was compared for Lu.", "limits": "There is no silicon channel, gate metal or fixed charge, and the layer was put at the interface by hand. The potentials have no explicit long-range electrostatics. PET-MAD's energies favour large dipoles more than r²SCAN's do, so it probably exaggerates differences between layers. The slab's free faces can set its gap. The melt's height is fixed by an assumed volume for each oxide, which the added thickness mostly repeats.", "note": "This is one small glass. Its step scatters from glass to glass by 0.6 to 1.2 V, depending on the layer, so only the mean of many is a prediction. A state's shares are as the DFT code divides it among the atoms, and another division would give other shares.", "zero_of_the_shifts": "The blank only adds HfO₂ to HfO₂, which should shift nothing, yet its vacuum step lies 0.26 ± 0.05 V from that of the stack with no layer, for an unknown cause. So the zero of these shifts is unsure by about that much, and those from the blank were mostly more negative than the measured ones.", "threshold_shift_of_all_cells_V": {"mean": -0.289, "standard_error": 0.077, "cells": 128, "mean_from_the_stack_with_no_layer": -0.025}, "r2SCAN": {"vacuum_step_hafnia_less_silica_eV": -1.561, "slab_gap_eV": 3.956, "highest_filled_state_shares": {"O": 0.94, "Si": 0.04, "Hf": 0.0, "Mg": 0.01, "Lu": 0.0}, "lowest_empty_state_shares": {"O": 0.4, "Si": 0.0, "Hf": 0.6, "Mg": 0.0, "Lu": 0.0}, "threshold_shift_V": 1.014, "largest_force_left_eV_per_angstrom": 0.096, "dopants": {"Lu": {"effective_coordination_number": 4.85, "oxygen_bond_angstrom": 2.193, "share_of_its_oxygens_on_Si": 0.62, "share_of_its_oxygens_on_Hf": 0.31}, "Mg": {"effective_coordination_number": 3.94, "oxygen_bond_angstrom": 1.996, "share_of_its_oxygens_on_Si": 0.73, "share_of_its_oxygens_on_Hf": 0.27}}, "Si_O_Si_bridges": 38, "oxygens_on_one_Si": 20, "O_O_bonds": 0}, "structure_from_the_learned_potentials": {"cell_angstrom": [10.5, 10.5, 29.0], "elements": "O O Si Si O O O O O Si O O O Si Si Si O O Si O Si O O Si O Si O Si O O O O O O O Si Si O Si O Si Si Si O O O Si Si O Si O O O O Si O O Si O O O O O O Si O O O O O Si O Hf O O O O Hf Hf Hf O O O O O Hf O Hf O Hf O O O O Hf Hf O O Hf O O O Hf Hf Hf O O O O Hf O O Hf O O Hf Hf O O O O O O O O Hf O Hf O O O O Hf O O O Hf Hf O Hf O O Hf O O O Mg O O Lu O O Lu Mg Lu O O Mg Lu O Mg O", "tags": "010111000101001111101011001110110110000000100001010000011011101101010011221212221111212121112222121211121222112221121122122111121112122122211212111111111111111111", "positions_angstrom": [[4.548, 9.423, 6.462], [9.782, 3.379, 9.601], [1.286, 8.733, 9.072], [0.164, 2.019, 10.01], [4.199, 0.602, 13.654], [4.046, 2.422, 11.281], [8.358, 1.677, 8.633], [8.595, 7.397, 7.926], [8.01, 4.345, 7.738], [4.649, 5.552, 10.239], [7.079, 8.586, 5.973], [9.05, 8.724, 10.297], [4.397, 6.359, 8.85], [4.321, 5.8, 7.353], [8.092, 0.117, 18.963], [9.101, 6.822, 15.03], [6.92, 0.3, 13.124], [4.489, 4.669, 13.286], [5.775, 0.685, 14.174], [0.946, 1.65, 8.615], [9.337, 7.304, 9.408], [2.76, 8.645, 8.384], [5.976, 1.472, 9.864], [2.714, 0.338, 14.358], [8.089, 6.135, 5.747], [7.242, 4.876, 6.393], [2.465, 6.29, 13.573], [4.651, 2.481, 9.84], [2.635, 7.06, 16.047], [6.336, 0.711, 5.491], [9.74, 0.776, 10.517], [3.279, 5.473, 11.118], [6.229, 2.314, 7.53], [1.968, 3.902, 12.934], [3.395, 2.035, 18.074], [0.662, 1.818, 7.004], [0.393, 9.435, 6.397], [3.767, 2.085, 8.465], [6.037, 2.273, 5.932], [2.039, 2.406, 6.428], [8.977, 3.139, 8.202], [6.831, 1.205, 8.531], [10.136, 9.788, 10.965], [0.237, 0.528, 6.098], [6.647, 10.227, 7.91], [4.456, 2.57, 5.792], [3.451, 2.866, 7.047], [1.757, 6.108, 15.038], [1.895, 8.942, 5.955], [1.012, 2.61, 12.858], [9.952, 2.892, 6.919], [6.951, 3.549, 5.421], [3.434, 4.455, 7.329], [9.718, 8.455, 5.804], [8.378, 7.651, 6.339], [5.27, 4.074, 9.734], [1.101, 2.318, 11.248], [3.227, 8.516, 6.81], [8.9, 8.362, 14.553], [8.286, 5.774, 14.084], [9.946, 9.557, 12.528], [3.613, 6.975, 6.483], [8.518, 9.198, 18.263], [5.86, 6.193, 11.09], [6.135, 9.835, 6.412], [8.732, 6.114, 10.236], [0.512, 7.299, 9.248], [1.553, 4.617, 15.596], [0.296, 9.447, 8.01], [5.799, 5.492, 6.787], [3.038, 5.041, 12.686], [1.179, 9.499, 10.482], [1.553, 0.169, 22.049], [5.387, 8.924, 21.57], [9.287, 7.0, 19.343], [0.184, 0.173, 23.522], [1.076, 8.915, 17.927], [9.39, 1.919, 23.15], [1.552, 7.17, 22.048], [9.39, 8.918, 23.152], [0.27, 6.811, 14.794], [5.672, 10.435, 15.618], [6.566, 3.589, 19.905], [5.413, 6.241, 15.38], [5.433, 7.172, 23.528], [7.632, 7.213, 18.1], [8.244, 0.169, 23.578], [5.06, 5.375, 19.504], [2.664, 1.919, 21.766], [0.1, 5.372, 19.507], [6.05, 8.313, 17.535], [1.282, 0.274, 19.792], [0.185, 7.172, 23.523], [8.244, 3.67, 23.576], [4.137, 8.918, 23.153], [6.801, 7.17, 22.054], [3.963, 5.106, 17.706], [0.137, 5.425, 21.565], [2.453, 0.224, 18.063], [7.912, 1.92, 21.766], [3.935, 7.142, 19.467], [6.637, 0.056, 19.691], [7.578, 3.403, 18.056], [1.552, 3.67, 22.049], [5.075, 8.859, 19.283], [8.244, 7.169, 23.579], [5.433, 0.171, 23.527], [7.913, 5.42, 21.765], [8.466, 1.518, 18.206], [4.86, 2.111, 19.524], [7.915, 8.919, 21.766], [5.433, 3.671, 23.528], [4.136, 5.419, 23.154], [1.382, 5.47, 18.012], [1.142, 3.612, 19.97], [4.137, 1.918, 23.155], [5.379, 4.55, 16.279], [6.505, 7.227, 19.903], [0.138, 8.924, 21.566], [5.386, 5.424, 21.571], [1.249, 7.238, 19.913], [0.184, 3.671, 23.521], [2.992, 3.67, 23.576], [6.03, 2.294, 14.413], [3.633, 8.979, 17.684], [10.454, 2.002, 19.395], [3.973, 3.786, 19.963], [6.802, 0.168, 22.055], [3.862, 3.339, 15.879], [9.339, 3.885, 18.942], [0.971, 2.022, 17.705], [2.992, 0.169, 23.577], [2.41, 7.301, 18.071], [0.137, 1.924, 21.564], [2.666, 8.92, 21.762], [9.328, 0.17, 20.022], [9.389, 5.419, 23.151], [6.801, 3.67, 22.054], [5.386, 1.925, 21.57], [2.359, 3.71, 17.211], [4.042, 0.134, 19.503], [2.991, 7.169, 23.576], [10.322, 8.835, 19.487], [2.664, 5.42, 21.764], [7.005, 4.019, 12.391], [2.9, 0.579, 15.989], [0.407, 8.754, 14.0], [7.401, 3.856, 16.105], [6.546, 5.352, 18.004], [6.147, 6.059, 13.286], [10.026, 2.892, 13.392], [6.031, 8.131, 13.693], [7.774, 9.0, 12.876], [4.637, 1.575, 16.365], [4.837, 8.353, 15.61], [1.669, 1.393, 13.714], [2.22, 9.329, 14.205], [5.246, 2.97, 12.689], [8.17, 3.508, 14.041], [5.839, 2.41, 17.735], [7.374, 4.893, 10.664], [8.749, 6.598, 16.579]]}, "structure_after_r2SCAN": {"cell_angstrom": [10.5, 10.5, 29.0], "elements": "O O Si Si O O O O O Si O O O Si Si Si O O Si O Si O O Si O Si O Si O O O O O O O Si Si O Si O Si Si Si O O O Si Si O Si O O O O Si O O Si O O O O O O Si O O O O O Si O Hf O O O O Hf Hf Hf O O O O O Hf O Hf O Hf O O O O Hf Hf O O Hf O O O Hf Hf Hf O O O O Hf O O Hf O O Hf Hf O O O O O O O O Hf O Hf O O O O Hf O O O Hf Hf O Hf O O Hf O O O Mg O O Lu O O Lu Mg Lu O O Mg Lu O Mg O", "tags": "010111000101001111101011001110110110000000100001010000011011101101010011221212221111212121112222121211121222112221121122122111121112122122211212111111111111111111", "positions_angstrom": [[4.548, 9.423, 6.462], [9.785, 3.385, 9.605], [1.286, 8.733, 9.072], [0.189, 2.032, 10.011], [4.389, 0.409, 13.552], [4.057, 2.413, 11.268], [8.358, 1.677, 8.633], [8.595, 7.397, 7.926], [8.01, 4.345, 7.738], [4.716, 5.524, 10.204], [7.079, 8.586, 5.973], [9.082, 8.734, 10.339], [4.397, 6.359, 8.85], [4.321, 5.8, 7.353], [8.443, -0.007, 18.891], [9.317, 6.625, 14.905], [7.06, 0.091, 12.923], [4.614, 4.529, 13.2], [5.974, 0.492, 14.02], [0.946, 1.65, 8.615], [9.347, 7.321, 9.408], [2.76, 8.645, 8.384], [5.977, 1.459, 9.862], [2.902, 0.236, 14.285], [8.089, 6.135, 5.747], [7.242, 4.876, 6.393], [2.724, 6.247, 13.549], [4.655, 2.471, 9.825], [2.895, 6.981, 16.004], [6.336, 0.711, 5.491], [9.746, 0.805, 10.516], [3.361, 5.433, 11.084], [6.229, 2.314, 7.53], [1.981, 3.938, 12.868], [3.726, 1.898, 18.007], [0.662, 1.818, 7.004], [0.393, 9.435, 6.397], [3.767, 2.085, 8.465], [6.037, 2.273, 5.932], [2.039, 2.406, 6.428], [8.977, 3.139, 8.202], [6.831, 1.205, 8.531], [10.183, 9.833, 10.974], [0.237, 0.528, 6.098], [6.647, 10.227, 7.91], [4.456, 2.57, 5.792], [3.451, 2.866, 7.047], [2.006, 6.036, 14.998], [1.895, 8.942, 5.955], [1.179, 2.544, 12.821], [9.952, 2.892, 6.919], [6.951, 3.549, 5.421], [3.434, 4.455, 7.329], [9.718, 8.455, 5.804], [8.378, 7.651, 6.339], [5.297, 4.042, 9.679], [1.194, 2.264, 11.206], [3.227, 8.516, 6.81], [9.055, 8.129, 14.37], [8.496, 5.562, 13.985], [10.027, 9.61, 12.536], [3.613, 6.975, 6.483], [8.865, 9.073, 18.195], [5.958, 6.118, 11.041], [6.135, 9.835, 6.412], [8.745, 6.146, 10.258], [0.512, 7.299, 9.248], [1.869, 4.535, 15.558], [0.296, 9.447, 8.01], [5.799, 5.492, 6.787], [3.165, 4.966, 12.638], [1.204, 9.524, 10.464], [1.905, 0.042, 21.975], [5.74, 8.796, 21.496], [9.634, 6.872, 19.247], [0.536, 0.046, 23.448], [1.411, 8.79, 17.868], [9.742, 1.792, 23.075], [1.904, 7.042, 21.974], [9.742, 8.79, 23.078], [0.493, 6.679, 14.735], [5.942, 10.277, 15.484], [6.917, 3.448, 19.826], [5.678, 6.071, 15.322], [5.785, 7.045, 23.454], [7.968, 7.081, 18.03], [8.597, 0.042, 23.503], [5.391, 5.236, 19.446], [3.017, 1.792, 21.691], [0.424, 5.239, 19.433], [6.397, 8.19, 17.465], [1.624, 0.152, 19.719], [0.537, 7.045, 23.448], [8.596, 3.542, 23.502], [4.489, 8.791, 23.079], [7.153, 7.042, 21.98], [4.269, 4.969, 17.674], [0.489, 5.298, 21.49], [2.794, 0.088, 17.988], [8.265, 1.792, 21.692], [4.28, 7.01, 19.415], [6.991, -0.069, 19.622], [7.911, 3.272, 17.975], [1.904, 3.542, 21.974], [5.418, 8.723, 19.218], [8.596, 7.041, 23.504], [5.785, 0.044, 23.452], [8.266, 5.293, 21.691], [8.801, 1.39, 18.13], [5.192, 1.97, 19.444], [8.267, 8.791, 21.692], [5.785, 3.544, 23.454], [4.489, 5.292, 23.08], [1.71, 5.347, 17.959], [1.482, 3.483, 19.894], [4.49, 1.791, 23.081], [5.672, 4.41, 16.266], [6.854, 7.105, 19.836], [0.49, 8.796, 21.491], [5.739, 5.297, 21.496], [1.586, 7.114, 19.849], [0.536, 3.543, 23.446], [3.344, 3.543, 23.502], [6.245, 2.101, 14.271], [3.974, 8.84, 17.628], [10.792, 1.882, 19.318], [4.323, 3.643, 19.919], [7.154, 0.041, 21.98], [4.165, 3.212, 15.824], [9.677, 3.756, 18.853], [1.293, 1.906, 17.629], [3.345, 0.042, 23.502], [2.74, 7.173, 18.029], [0.489, 1.797, 21.489], [3.018, 8.792, 21.688], [9.664, 0.048, 19.964], [9.741, 5.292, 23.076], [7.153, 3.542, 21.98], [5.738, 1.797, 21.496], [2.659, 3.58, 17.143], [4.387, -0.005, 19.441], [3.344, 7.042, 23.501], [10.663, 8.716, 19.416], [3.017, 5.292, 21.69], [7.128, 3.9, 12.291], [3.184, 0.444, 15.912], [0.496, 8.672, 13.929], [7.67, 3.689, 16.019], [6.876, 5.216, 17.952], [6.305, 5.88, 13.222], [10.183, 2.695, 13.378], [6.214, 7.96, 13.605], [7.916, 8.785, 12.662], [4.952, 1.442, 16.246], [5.163, 8.198, 15.562], [1.966, 1.414, 13.674], [2.267, 9.291, 14.114], [5.375, 2.839, 12.604], [8.31, 3.307, 13.93], [6.158, 2.284, 17.653], [7.459, 4.81, 10.587], [8.986, 6.442, 16.467]]}, "run_times": ["melt and quench of 2 cells with the learned potential PET-MAD, 64 runs (162 atoms): 2,270 to 4,951 s each on 4 vCPUs (AMD EPYC, Intel Xeon).", "r²SCAN relaxation, 128 runs (162 atoms): 87 to 965 s each on 16 vCPUs (AMD EPYC, Intel Xeon).", "HSE06 single point, 4 runs (162 atoms): 624 to 1,263 s each on 16 vCPUs (AMD EPYC, Intel Xeon)."]}